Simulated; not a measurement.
{"formula": "Sc3HfTi2N6", "space_group": "C2/m", "property": "orbital make-up of the electronic states", "method": {"name": "r²SCAN, with Löwdin's projections of the states", "program": "our DFT code", "known_error": "In our tests on 61 crystals, our DFT code and VASP agreed within 0.05 eV on a centre and 1 point on a share nine times in ten, but another choice of orbitals often changes a share by 10 to 60% of itself, and typically moves a centre by 0.1 eV, or by 0.3 for an early metal's d and 0.7 for a metal's p."}, "notes": ["Our DFT code projects the states on free atoms' orbitals, made orthogonal by Löwdin's method, and our own script averages over energy, so counts and shares are approximate.", "A shell's centre is the mean energy of the middle 80% of its filled states, over all its element's atoms, and its marks are the means around their 10% and 90% points. Its count includes its share of the bonds, so a formally empty shell has one too.", "What a shell has below the lowest energy that is counted, as in the 2s bands of N, O and F, is left out, so its count can be short.", "Energies are from the Fermi level, and states are counted down to −12 eV. A shell may have gaps between its marks, so its centre is a mean and needn't be a level. Weight in a distant band can pull a mark far out, and the centre too.", "Densities of states are of both spins, and are converged to about 5%, except beside narrow peaks and in dips. Those at the Fermi level are averaged over about 0.1 eV, so beside a steep edge they take in its tail.", "The rest of the states lies in shells that aren't named, such as most elements' outer s, or in no orbital, as between the atoms. Most metals' empty p shells aren't projected on, so their neighbours' counts and shares take in part of that weight.", "The d shell of Sc is wide enough to take in part of the neighbours' states, so its weight in the filled states and at the Fermi level can be too high.", "These states are calculated without spin–orbit coupling, which would split Hf 5d."], "values": {"filled_shells": {"Sc 3d": {"electrons_per_atom": 1.5, "centre_eV": -4.18, "lower_mark_eV": -6.3, "upper_mark_eV": -0.8}, "Hf 5d": {"electrons_per_atom": 2.2, "centre_eV": -4.92, "lower_mark_eV": -6.6, "upper_mark_eV": -1.5}, "Ti 3d": {"electrons_per_atom": 2.4, "centre_eV": -3.82, "lower_mark_eV": -6.1, "upper_mark_eV": -0.3}, "N 2p": {"electrons_per_atom": 4.2, "centre_eV": -4.78, "lower_mark_eV": -6.4, "upper_mark_eV": -3.3}}, "states_at_the_fermi_level_per_eV_per_atom": 0.31, "mean_states_per_eV_per_atom_in_ranges_from_the_fermi_level": {"−1.5 to 0 eV": 0.15, "−0.3 to 0 eV": 0.27, "0 to 0.3 eV": 0.35, "0 to 1.5 eV": 0.46}, "shares_at_the_fermi_level_percent": {"Ti 3d": 54, "Sc 3d": 21, "N 2p": 15, "Hf 5d": 8, "the rest": 2}, "states_at_the_fermi_level_per_eV_per_atom_of_its_element": {"Sc 3d": 0.26, "Hf 5d": 0.29, "Ti 3d": 1.01, "N 2p": 0.091}}, "structure": {"cell": {"a": 5.391, "b": 9.332, "c": 5.421, "beta": 109.35}, "sites": [["Sc", "2a", 0, 0, 0], ["Sc", "4g", 0, 0.3321, 0], ["Hf", "2d", 0, 0.5, 0.5], ["Ti", "4h", 0, 0.1659, 0.5], ["N", "4i", 0.2421, 0, 0.7396], ["N", "8j", 0.249, 0.3313, 0.7405]], "relaxed_in": "r²SCAN", "starting_structure": "a calculated one from the Alexandria database"}, "ground_state": {"method": "r²SCAN", "program": "our DFT code", "energy_above_hull_meV_per_atom": 28, "magnetic_order": "none"}, "notes_on_the_results": {"notes": ["Within 1.5 eV of the Fermi level the density of states, per eV and atom and averaged over about 0.1 eV, is highest (0.68) at +1.30 eV. Within 1.5 eV of the Fermi level it is lowest (0.058) at the lower end of that range."]}, "run_times": {"this_property": ["Our DFT code, r²SCAN single point with density of states (12 atoms, 448 k-points, 2,925-point k-mesh for the density of states): 50 s on 16 vCPUs (AMD EPYC)."]}}